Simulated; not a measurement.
{"formula": "TlNiCrCl6", "space_group": "P312", "property": "refractive index and optical absorption", "method": {"name": "r²SCAN+U+rVV10 by independent particles, moved to HSE06's gap, without excitons, local fields, phonons or spin–orbit coupling", "program": "dft", "known_error": "We have no test on magnets, and in our tests on 54 other crystals with direct gaps over 1.2 eV, it missed the refractive index measured below the gap by 3% on average."}, "notes": ["In a magnet one shift for all transitions is crude, and those within an ion's own shell, which colour many such crystals, are missing. If p, d or f levels of Tl form a band edge, spin–orbit coupling mixes them, which can brighten a weak or forbidden transition, though not one that parity forbids.", "The onsets share the error of HSE06's gap. In our tests on 44 magnetic insulators of 3d metals, HSE06 missed the measured gap, mostly an edge of absorption, by 0.7 eV on average, and was usually too wide.", "The remaining notes are on the crystal's structure and ground state.", "In our tests on five chlorides and bromides, the gap in r²SCAN with a U was up to 1.5 eV too narrow.", "r²SCAN+U+rVV10 can choose the wrong magnetic order, or give one to a crystal that really has none."], "caution": "The crystal's structure or ground state is in some doubt; see the notes after the results.", "values": {"refractive_index_at_long_wavelengths": 1.93, "electronic_permittivity": 3.72, "refractive_index_at_589_nm": 1.99, "refractive_index_at_589_nm_by_polarisation": {"across c": 1.99, "along c": 2.01}, "birefringence_at_long_wavelengths": 0.016, "birefringence_at_589_nm": 0.02, "abbe_number": 18, "onset_of_direct_absorption_at_1_per_μm_eV": 3.5, "onset_above_band_gap_eV": 0.12, "onset_of_direct_absorption_at_10_per_μm_eV": 3.66, "direct_absorption_at_589_nm_per_μm": 0, "efficiency_of_an_ideal_solar_cell_0.5_μm_thick_by_direct_absorption_percent": 1.3}, "structure": {"cell": {"a": 6.148, "c": 7.093}, "sites": [["Tl", "1a", 0, 0, 0], ["Ni", "1d", "1/3", "2/3", 0.5], ["Cr", "1f", "2/3", "1/3", 0.5], ["Cl", "6l", 0.3675, 0.0059, 0.3099]], "relaxed_in": "r²SCAN+U+rVV10 (U = 2.4 eV on Ni and 1 eV on Cr)", "starting_structure": "a calculated one from the Alexandria database"}, "ground_state": {"method": "r²SCAN+U+rVV10", "program": "dft", "energy_above_hull_meV_per_atom": 42, "magnetic_order": "antiferromagnetic", "kind_of_order_is_decided_in_this_method": false}, "notes_on_the_results": {"notes": ["Every transition is moved up by 0.91 eV, which makes the least direct gap 3.41 eV, as in HSE06. The band gap in HSE06 is 3.38 eV, and without phonons nothing is absorbed between the two.", "The transition across r²SCAN+U+rVV10's least direct gap is weak: its Kane energy 2|p|²/m is 0.04 eV, as a mean over polarisations (0.05 across c and 0.00 along c). The first transition at that point whose mean Kane energy is 1 eV or more lies 2.42 eV higher.", "The polarisations' onsets lie close together: their spread, from where one reaches 1 per μm to where all do, is 0.02 eV.", "Up to 10 eV, the mean ε₂, smoothed by 0.1 eV, has 5 peaks, of which the lowest in energy and the most prominent are 1.1 at 3.8 eV, 2.8 at 5.0 eV, 3.8 at 5.7 eV and 4.4 at 7.2 eV.", "The remaining notes are on the crystal's structure and ground state.", "The magnetic order is undecided, since the lowest states are too close to rank with confidence.", "The gap depends on the order: in r²SCAN+U+rVV10 and on the same k-points, another state, with a net moment of 1.0 μB per formula unit, has a gap that is 0.16 eV narrower."]}, "run_times": {"this_property": ["HSE06 single point with band energies (18 atoms, 32 k-points, bands at 2 k-points, spin-polarised): 4.1 min on 16 vCPUs (Intel Xeon).", "r²SCAN+U+rVV10 single point with independent-particle optics (18 atoms, 96 k-points, 191 bands, k·p interpolation between the k-points, spin-polarised): 38 s on 16 vCPUs (AMD EPYC).", "r²SCAN+U+rVV10 single point with independent-particle optics (18 atoms, 96 k-points, 1 k-point for the optics, 57 empty bands, spin-polarised): 26 s on 16 vCPUs (AMD EPYC).", "Together these used 83 vCPU-minutes."]}}